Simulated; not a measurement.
{"formula": "AgGaS2", "space_group": "I-42d", "property": "point defect", "of": {"defect": "S vacancy"}, "method": {"name": "r²SCAN supercell at one k-point, searched from several starting structures in PBEsol, corrected for its size, and set against HSE06's band edges", "program": "VASP 6.6.1, with our DFT code for the band edges and the permittivity, and pydefect 0.10.1 for the correction", "known_error": "Seven anion vacancies' levels were 0.6 eV from measured ones on average; formation energies were 0.5 eV off for Schottky and Frenkel pairs, nearly all in halides, and a like calculation of neutral oxygen vacancies was 0.8 eV off."}, "notes": ["Charges from +2 to −2 were calculated, in a supercell of 48 atoms whose images lie 10.5 Å apart. There, at one mean-value k-point, away from Γ, VASP relaxed 13 defect structures with PBEsol, and then, with r²SCAN, the best at each charge that the defect held. A relaxation stops, often at its first step in the second functional, once it is predicted to gain under 4 meV more in the first or 8 meV in the second, and that gain is counted. One that runs out of steps may have up to 50 meV left. The size correction (after Kumagai and Oba) uses a static permittivity of 9.0 to 9.1 by axis.", "The remaining notes are on the crystal's structure and ground state.", "r²SCAN puts Cu's and Ag's filled d levels too high, so such a compound's gap is typically 0.6 to 1.1 eV too narrow, and can close."], "caution": "Some of these results are doubtful; see the notes after them.", "values": {"host_band_gap_eV": 2.25, "stable_charges": [2, 0, -1, -2], "transition_levels": [{"charges": "+2/0", "above_valence_band_eV": 0.68, "below_conduction_band_eV": 1.57}, {"charges": "0/-1", "above_valence_band_eV": 1.74, "below_conduction_band_eV": 0.51}, {"charges": "-1/-2", "above_valence_band_eV": 2.19, "below_conduction_band_eV": 0.06}], "formation_energy_with_fermi_level_at_valence_band_top_eV": {"+2": 0.23, "0": 1.58, "-1": 3.31, "-2": 5.5}, "formation_energy_with_fermi_level_in_mid_gap_eV": 1.58, "growth_for_these_energies": {"favours_the_defect": "most", "chemical_potentials_from_elements_at_0_K_eV": {"S": -0.98}, "in_equilibrium_with": ["elemental Ag", "solid GaS from the Materials Project"]}, "opposite_growth": {"chemical_potentials_from_elements_at_0_K_eV": {"S": 0.0}, "in_equilibrium_with": ["elemental S"], "adds_to_formation_energy_eV": 0.98}, "unpaired_electrons": {"+2": 0, "0": 0, "-1": 1, "-2": 0}, "capture_of_a_carrier": {"charge_before": -1, "captures": "hole", "zero_phonon_line_eV": 1.73, "relaxation_energy_eV": 0.3, "mean_phonon_energy_meV": 27, "huang_rhys_factor": 11.2, "classical_barrier_to_nonradiative_capture_eV": 1.69, "emission_peak_if_radiative_eV": 1.43, "emission_width_at_300_K_eV": 0.31}}, "structure": {"cell": {"a": 5.756, "c": 10.391}, "sites": [["Ag", "4a", 0, 0, 0], ["Ga", "4b", 0, 0, 0.5], ["S", "8d", 0.2893, 0.25, 0.125]], "relaxed_in": "r²SCAN", "starting_structure": "a measured one from the Crystallography Open Database"}, "ground_state": {"method": "r²SCAN", "program": "our DFT code", "energy_above_hull_meV_per_atom": 0, "magnetic_order": "none"}, "notes_on_the_results": {"notes": ["Aligned by the mean electrostatic potential, HSE06's valence-band top lies 0.49 eV below r²SCAN's, and its conduction-band bottom 0.22 eV above r²SCAN's, whose gap is 1.54 eV with the supercell's settings. Unless it is said below, a deep level stays put while those edges move, so its depth changes by that edge's shift.", "The level (+2/0) takes more than one electron at once (negative U), and there the charge +1 lies 0.54 eV higher with its electron self-trapped (and its self-interaction taken out).", "At a charge of +2, its 2 nearest Ga (at first 2.29 Å away) move about 0.8 Å outwards, and its 2 nearest Ag (at first 2.56 Å away) move about 0.6 Å outwards. At a charge of 0, one Ag atom nearby moves 1.2 Å towards the site, and then has 2 S at 2.65 to 2.88 Å, 1 Ag at 2.69 Å and 2 Ga at 2.81 to 2.87 Å, while one other Ag atom moves 1.1 Å towards the site. At a charge of −1, with one unpaired electron and 48% of the atoms' spin on two Ga and one S, one Ag atom nearby moves 1.2 Å towards the site, and then has 2 S at 2.66 to 2.84 Å, 1 Ag at 2.71 Å and 2 Ga at 2.73 to 2.82 Å, while one other Ag atom moves 1.2 Å towards the site. At a charge of −2, one Ag atom nearby moves 1.2 Å towards the site, and then has 2 Ga at 2.63 to 2.88 Å, 2 S at 2.65 to 2.89 Å and 2 Ag at 2.71 to 3.15 Å, while one other Ag atom moves 1.2 Å towards the site.", "At a charge of −1 the defect can capture a hole from the valence-band top, which frees 1.73 eV. The atoms then move, by 4.4 amu^½ Å in mass-weighted distance, and give 0.30 eV to phonons, so the emission peaks at 1.43 eV. Of that relaxation, 0.09 eV is the correction for the cell's size, mostly for the ions' polarisation beyond it. The motion and its forces are only those within the cell. By the forces that set off that motion, the phonons' mean energy is 27 meV, and so the Huang–Rhys factor is 11. That makes the band 0.21 eV wide at half its height in the cold, and 0.31 eV at 300 K. The two states' parabolas cross 1.7 eV up, which is the classical barrier to capture without light. Any error in HSE06's gap passes into these energies. Stiff modes rule the phonons' mean energy, so the Huang–Rhys factor is a lower bound. In our tests in GaN, this method's emission peaks were 0.15 to 0.9 eV too low.", "That near the conduction-band bottom, and at so high a charge, (−1/−2) may not lie in the gap at all, given the error of the correction for the cell's size.", "With the Fermi level at the valence-band top, the formation energy is 1.45 eV at a charge of +1. By these runs that charge is never stable.", "The level (−1/−2) lies inside r²SCAN's own conduction band, and would leave the gap if it moved with that edge to HSE06's. Only the nearest neighbours are listed, so longer bonds may be left out."]}, "run_times": {"this_property": ["Our DFT code, r²SCAN single point (8 atoms, 75 k-points): 6 s on 4 vCPUs (AMD EPYC).", "Our DFT code, HSE06 single point with band energies (8 atoms, 75 k-points, bands at 1 k-point): 32 s on 16 vCPUs (AMD EPYC).", "Our DFT code, r²SCAN single point with band energies (8 atoms, 5×5×5 k-mesh, bands at 4 k-points): 8 s on 4 vCPUs (AMD EPYC).", "Our DFT code, r²SCAN DFPT Γ-point phonons, permittivity and Born charges with their ground state (8 atoms, 5×5×5 k-mesh, further k-points of its own for the field's response): 34 s on 16 vCPUs (AMD EPYC).", "pydefect, finite-size charge corrections, 21 runs: 2 to 5 s each on 4 vCPUs, summing to 56 s.", "Its runs, timed or not, include those on the perfect crystal, and any on an element, but not those behind its hull of competing phases."]}}